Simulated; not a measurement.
{"formula": "Li3CoFeO5", "space_group": "C2/m", "property": "effective masses", "method": {"name": "r²SCAN+U without spin–orbit coupling or phonons, as the bare bands' conductivity masses, averaged over each edge's carriers at 300 K", "program": "The DFT code and BoltzTraP2 26.3.1"}, "notes": ["A carrier's mass is the harmonic mean over directions.", "The distance to the next band is the least at one k-point, among the states within 0.1 eV of the edge.", "The masses are averaged over magnetic domains.", "The moments are held in their order, which a real crystal may have lost at 300 K. Another order, even of nearly the same energy, can halve or double a heavy mass.", "These masses can depend strongly on the U, and with the same U two codes differed by a quarter in one of our tests. Real carriers in such a crystal may hop as small polarons, which are left out.", "The remaining notes are on the crystal's structure and ground state.", "In our tests on oxides, the gap in r²SCAN with a U missed measured ones by 0.5 eV on average, and was about as often too wide as too narrow.", "r²SCAN+U can choose the wrong magnetic order, or give one to a crystal that really has none."], "caution": "Some of these results are doubtful; see the notes after them.", "values": {"electron_mass_mₑ": 4.4, "electron_masses_by_direction_mₑ": {"at 3° from c": 2.1, "at 3° from the normal to the bc plane": 9.1, "along b": 11}, "electron_density_of_states_mass_mₑ": 4.6, "effective_density_of_conduction_states_at_300_K_per_cm3": 2.5e+20, "distance_to_the_next_conduction_band_of_its_spin_eV": 0.17, "hole_mass_mₑ": 11, "hole_masses_by_direction_mₑ": {"along b": 8.4, "at 6° from the normal to the ab plane": 8.8, "at 6° from a": 26}, "hole_density_of_states_mass_mₑ": 9.6, "effective_density_of_valence_states_at_300_K_per_cm3": 7.4e+20, "distance_to_the_next_valence_band_of_its_spin_eV": 0.05}, "structure": {"cell": {"a": 4.881, "b": 14.383, "c": 4.973, "beta": 108.49}, "sites": [["Li", "2a", 0, 0, 0], ["Li", "2d", 0, 0.5, 0.5], ["Li", "4g", 0, 0.2021, 0], ["Li", "4g", 0, 0.4049, 0], ["Co", "4h", 0, 0.299, 0.5], ["Fe", "4h", 0, 0.099, 0.5], ["O", "4i", 0.2301, 0, 0.743], ["O", "8j", 0.245, 0.107, 0.2828], ["O", "8j", 0.2444, 0.2029, 0.7225]], "relaxed_in": "r²SCAN+U (U = 2.3 eV on Co and 2.5 eV on Fe)", "starting_structure": "a guess, made by putting other elements into another crystal's structure, and relaxing or resizing it with learned potentials"}, "ground_state": {"method": "r²SCAN+U", "program": "dft", "energy_above_hull_meV_per_atom": 21, "magnetic_order": "antiferromagnetic"}, "notes_on_the_results": {"notes": ["The gap of these bands, 0.58 eV, is well under HSE06's, 1.70, but HSE06 can overstate the gaps of such compounds, so either may be the nearer.", "The real crystal may be a metal, without these band edges.", "The magnetic cell is twice as large as the crystal's primitive cell. That folds the bands, so the next band can be the same one, brought from another wavevector."], "on_the_method": {"known_error": "We have no test on magnets or on bands as narrow as its electrons' and holes', whose masses depend strongly on the functional and the U, and whose real carriers often hop as small polarons."}}, "run_times": {"this_property": ["r²SCAN+U single point with band energies, 5 runs (40 atoms, 160 k-points, spin-polarised): from 69 s (bands at 91 k-points) to 5.7 min (bands at 320 k-points) on 16 vCPUs (Intel Xeon), summing to 15 min.", "BoltzTraP2, band interpolation and Boltzmann transport (40 atoms, 10 bands, 355 irreducible k-points): 5 s on 4 vCPUs (Intel Xeon).", "Together these used 4.0 vCPU-hours."]}}